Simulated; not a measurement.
{"formula": "Na2Ag3Br8", "space_group": "C2/m", "property": "plasma frequency and Fermi velocity", "method": {"name": "r²SCAN+rVV10", "program": "The DFT code and BoltzTraP2 26.3.1", "known_error": "In our tests on 28 metals, its plasma frequencies missed the measured ones by 13% in the median and were mostly too high, most of all in the magnets Fe and FeSn, at 1.7 and 2.6 times the measured."}, "notes": ["BoltzTraP2 interpolated the bands from 1146 irreducible k-points. The sums over the Fermi surface are at 300 K, without spin–orbit coupling. The plasma frequency is Drude's, unscreened. All electrons are taken to have one mean free path λ, which isn't calculated. Correlations that make electrons heavier are left out.", "These are the figures of the magnetic order that is given, and can change much with that order.", "The remaining notes are on the crystal's structure and ground state.", "Without a U, r²SCAN+rVV10 can turn an insulating oxide or halide with moments into a metal.", "r²SCAN+rVV10 can give a metal moments that are too large, or that the real one lacks, and can choose the wrong order."], "caution": "Some of these results are doubtful; see the notes after them.", "values": {"plasma_frequency_eV": 1.94, "rms_fermi_velocity_1e5_m_per_s": 2.76, "resistivity_times_mean_free_path_1e-16_ohm_m2": 38.9, "lowest_plasma_frequency_eV": 0.17, "highest_plasma_frequency_eV": 2.38, "resistivity_times_mean_free_path_along_best_axis_1e-16_ohm_m2": 22.3, "resistivity_times_mean_free_path_along_worst_axis_1e-16_ohm_m2": null, "spin_polarisation_of_current_percent": 3}, "structure": {"cell": {"a": 14.009, "b": 7.459, "c": 7.399, "beta": 105.53}, "sites": [["Na", "4i", 0.2604, 0, 0.827], ["Ag", "2a", 0, 0, 0], ["Ag", "4h", 0, 0.2546, 0.5], ["Br", "4i", 0.1208, 0, 0.4448], ["Br", "4i", 0.3703, 0, 0.5268], ["Br", "8j", 0.1105, 0.2424, 0.9203]], "relaxed_in": "r²SCAN+rVV10", "starting_structure": "a calculated one from the Alexandria database"}, "ground_state": {"method": "r²SCAN+rVV10", "program": "dft", "energy_above_hull_meV_per_atom": 54, "magnetic_order": "ferromagnetic", "kind_of_order_is_decided_in_this_method": false}, "notes_on_the_results": {"notes": ["The plasma frequency is 2.38 eV along b, 2.37 along a and 0.17 normal to the ab plane, with a root mean square of 1.94.", "The resistivity times λ is 22.3 × 10⁻¹⁶ Ω m² along b, 31.2 along a and 3300 normal to the ab plane, with a harmonic mean of 38.9. A product of over 999 isn't given as a value, since it is only rough, and the k-mesh's noise can make it far too low.", "The mean plasma frequency is 1.40 eV for the majority spin and 1.35 eV for the minority spin, which add in squares. In these sums the two spins have 0.36 and 0.18 states per eV and atom, with root-mean-square velocities of 2.43 and 3.30 × 10⁵ m/s. With one relaxation time, the current's spin polarisation is 3%, in favour of the majority spin.", "A plasma frequency under 0.2 eV may be mostly the k-mesh's noise.", "The remaining notes are on the crystal's structure and ground state.", "The magnetic order is undecided, since the lowest states are too close to rank with confidence."]}, "run_times": {"this_property": ["r²SCAN+rVV10 single point with band energies, 9 runs (13 atoms, 280 k-points, spin-polarised): from 17 s (bands at 60 k-points) to 2.1 min (bands at 320 k-points) on 16 vCPUs, summing to 10 min.", "BoltzTraP2, band interpolation and Boltzmann transport, 4 runs (13 atoms, 6 bands): from 2 s (60 irreducible k-points) to 7 s (1,146 irreducible k-points) on 4 vCPUs (AMD EPYC), summing to 15 s.", "Together these used 2.8 vCPU-hours."]}}